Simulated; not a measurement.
{"formula": "RaLa2Cr2O7", "space_group": "I4/mmm", "property": "effective masses", "method": {"name": "r²SCAN+U without spin–orbit coupling or phonons, as the bare bands' conductivity masses, averaged over each edge's carriers at 300 K", "program": "The DFT code and BoltzTraP2 26.3.1"}, "notes": ["A carrier's mass is the harmonic mean over directions.", "The distance to the next band is the least at one k-point, among the states within 0.1 eV of the edge.", "Spin–orbit coupling on its heavy atoms can change the masses markedly.", "The moments are held in their order, which a real crystal may have lost at 300 K. Another order, even of nearly the same energy, can halve or double a heavy mass.", "These masses can depend strongly on the U, and with the same U two codes differed by a quarter in one of our tests. Real carriers in such a crystal may hop as small polarons, which are left out.", "The remaining notes are on the crystal's structure and ground state.", "Nearly all the compounds of Ra from which the hull is built are copies of like elements' compounds, so a missing competing phase is likelier than usual.", "In our tests on oxides, the gap in r²SCAN with a U missed measured ones by 0.5 eV on average, and was about as often too wide as too narrow.", "r²SCAN+U can choose the wrong magnetic order, or give one to a crystal that really has none."], "caution": "Some of these results are doubtful; see the notes after them.", "values": {"electron_mass_mₑ": 1.0, "electron_masses_by_direction_mₑ": {"in the ab plane": 0.74, "along c": 6.5}, "electron_density_of_states_mass_mₑ": 1.2, "effective_density_of_conduction_states_at_300_K_per_cm3": 3.4e+19, "distance_to_the_next_conduction_band_of_its_spin_eV": 0.13, "hole_mass_mₑ": 3.3, "hole_masses_by_direction_mₑ": {"in the ab plane": 2.4, "along c": 18}, "hole_density_of_states_mass_mₑ": 4.3, "effective_density_of_valence_states_at_300_K_per_cm3": 2.2e+20, "distance_to_the_next_valence_band_of_its_spin_eV": 0.0}, "structure": {"cell": {"a": 3.967, "c": 20.389}, "sites": [["Ra", "2a", 0, 0, 0], ["La", "4e", 0, 0, 0.1815], ["Cr", "4e", 0, 0, 0.4004], ["O", "2b", 0, 0, 0.5], ["O", "4e", 0, 0, 0.2977], ["O", "8g", 0, 0.5, 0.1073]], "relaxed_in": "r²SCAN+U (U = 1 eV on Cr)", "starting_structure": "a guess, made by putting other elements into a known structure and scaling its cell"}, "ground_state": {"method": "r²SCAN+U", "program": "dft", "energy_above_hull_meV_per_atom": 0, "magnetic_order": "antiferromagnetic"}, "notes_on_the_results": {"notes": ["The magnetic cell is twice as large as the crystal's primitive cell. That folds the bands, so the next band can be the same one, brought from another wavevector."], "on_the_method": {"known_error": "We have no test on magnets or on bands as narrow as its holes', whose masses depend strongly on the functional and the U, and whose real carriers often hop as small polarons."}}, "run_times": {"this_property": ["r²SCAN+U single point with band energies, 5 runs (24 atoms, 189 k-points, spin-polarised): from 65 s (bands at 43 k-points) to 10 min (bands at 320 k-points) on 16 vCPUs (Intel Xeon), summing to 17 min.", "BoltzTraP2, band interpolation and Boltzmann transport (24 atoms, 20 bands, 362 irreducible k-points): 8 s on 4 vCPUs (AMD EPYC).", "Together these used 4.7 vCPU-hours."]}}